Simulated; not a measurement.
{"formula": "Nb2SiTe4", "space_group": "P2_1/c", "property": "point defect", "of": {"defect": "F on Te's site", "site": ["Te", "4e", 0.3845, 0.5176, 0.6188]}, "method": {"name": "r²SCAN+rVV10 supercell at one k-point, searched from several starting structures in PBEsol, corrected for its size, and set against HSE06's band edges", "program": "VASP 6.6.1, with our DFT code for the band edges and the permittivity, and pydefect 0.10.1 for the correction"}, "notes": ["F₂ is taken as no richer than at 1000 K and 1 bar, and all else is at 0 K."], "caution": "Some of these results are doubtful; see the notes after them.", "structure": {"cell": {"a": 6.36, "b": 7.924, "c": 15.003, "beta": 106.88}, "sites": [["Nb", "4e", 0.1466, 0.0367, 0.2497], ["Nb", "4e", 0.3536, 0.7124, 0.2501], ["Si", "4e", 0.2499, 0.1255, 0.7503], ["Te", "4e", 0.0631, 0.2347, 0.881], ["Te", "4e", 0.1156, 0.733, 0.8808], ["Te", "4e", 0.3845, 0.5176, 0.6188], ["Te", "4e", 0.4362, 0.017, 0.6193]], "relaxed_in": "r²SCAN+rVV10", "starting_structure": "a calculated one from the Materials Project"}, "values": {"host_band_gap_eV": 0.38, "stable_charges": [0, -1], "transition_levels": [{"charges": "0/-1", "above_valence_band_eV": 0.27, "below_conduction_band_eV": 0.1}], "formation_energy_with_fermi_level_at_valence_band_top_eV": {"+1": 2.43, "0": 2.4, "-1": 2.67}, "formation_energy_with_fermi_level_in_mid_gap_eV": 2.4, "growth_for_these_energies": {"favours_the_defect": "most", "chemical_potentials_from_elements_at_0_K_eV": {"F": -4.09, "Te": -0.23}, "in_equilibrium_with": ["solid SiF₄ from the Materials Project", "solid Nb₄SiTe₄ from the Materials Project"]}, "unpaired_electrons": {"0": 1, "-1": 0}}, "ground_state": {"method": "r²SCAN+rVV10", "program": "our DFT code", "energy_above_hull_meV_per_atom": 0, "magnetic_order": "none"}, "notes_on_the_results": {"notes": ["Charges from +1 to −1 were calculated, in a supercell of 56 atoms whose images lie 10.2 Å apart. There, at one mean-value k-point, away from Γ, VASP relaxed 13 defect structures with PBEsol, and then, with r²SCAN+rVV10, the best at each charge that the defect held. A relaxation stops, often at its first step in the second functional, once it is predicted to gain under 4 meV more in the first or 8 meV in the second, and that gain is counted. One that runs out of steps may have up to 50 meV left. The size correction (after Kumagai and Oba) uses a static permittivity of 9 to 23 by axis, from our DFT code's perturbation theory with r²SCAN. That functional gives this crystal a direct gap of only 0.41 eV, so the permittivity is a rough one, from a coarse k-mesh that avoids the points of high symmetry. Of three sites it is on the one that is lowest at a charge of +1, by 0.00 and 0.03 eV in PBEsol. Its other charges were started only there, and on another site its levels may differ. Of the four sites that Te has, only three were calculated.", "Aligned by the mean electrostatic potential, HSE06's valence-band top lies 0.13 eV below r²SCAN+rVV10's, and its conduction-band bottom 0.06 eV above r²SCAN+rVV10's, whose gap is 0.19 eV with the supercell's settings. These values leave out spin–orbit coupling, which hardly changes the ground state's gap. Unless it is said below, a deep level stays put while those edges move, so its depth changes by that edge's shift.", "No positive state was found to be stable in the gap (though the crossing (+1/0) lies only 0.02 eV inside the valence band).", "At a charge of 0, with one unpaired electron and 57% of the atoms' spin on three Nb, it has 2 Nb at 2.21 Å and 1 Si at 2.84 Å, where Te had 1 Si at 2.71 Å and 3 Nb at 2.84 to 2.95 Å (of which 1 Nb is now 3.16 Å away), and lies 0.9 Å off the site. At a charge of −1, it has 2 Nb at 2.20 Å and 1 Si at 2.86 Å, where Te had 1 Si at 2.71 Å and 3 Nb at 2.84 to 2.95 Å (of which 1 Nb is now 3.32 Å away), and lies 0.9 Å off the site.", "The level (0/−1) lies so near the conduction-band bottom that the charge −1 may not be stable. Only the nearest neighbours are listed, so longer bonds may be left out.", "The remaining notes are on the crystal's structure and ground state.", "The ground state's band edges weren't searched for again with spin–orbit coupling, so its gap with that may be too wide.", "In r²SCAN+rVV10, a gap as narrow as this crystal's is often half the real one, or less."], "on_the_method": {"known_error": "Twenty donors' levels were 0.15 eV from measured ones on average, but the seven deeper than 0.1 eV were 0.4 off and the worst 1.4; formation energies were 0.5 eV off for Schottky and Frenkel pairs, nearly all in halides, and a like calculation of neutral oxygen vacancies was 0.8 eV off."}}, "run_times": {"this_property": ["Our DFT code, r²SCAN single point (28 atoms, 18 k-points): 20 s on 4 vCPUs (AMD EPYC).", "Our DFT code, r²SCAN single point (28 atoms, 60 k-points): 23 s on 16 vCPUs (AMD EPYC).", "Our DFT code, r²SCAN single point with band energies, 2 runs (28 atoms, 36 k-points): 29 s (bands at 26 k-points) and 50 s (bands at 92 k-points) on 16 vCPUs (AMD EPYC).", "Our DFT code, HSE06 single point with band energies, 3 runs (28 atoms, 16 k-points): from 5.5 min (bands at 3 k-points) to 8.8 min (bands at 9 k-points) on 32 vCPUs (AMD EPYC), summing to 23 min.", "Our DFT code, HSE06 single point (28 atoms, 16 k-points): 3.8 min on 32 vCPUs (AMD EPYC).", "Our DFT code, r²SCAN single point with band energies (28 atoms, 30 k-points, bands at 4 k-points): 14 s on 16 vCPUs (AMD EPYC).", "Our DFT code, r²SCAN DFPT permittivity and Born charges with their ground state (28 atoms, 18 k-points): 17 min on 16 vCPUs (AMD EPYC).", "Our DFT code, r²SCAN DFPT Γ-point phonons with their ground state (28 atoms, 18 k-points): 2.8 h on 16 vCPUs (AMD EPYC).", "pydefect, finite-size charge corrections, 12 runs: 2 to 3 s each on 4 vCPUs (AMD EPYC), summing to 29 s.", "Its runs, timed or not, include those on the perfect crystal, and any on an element, but not those behind its hull of competing phases."]}}